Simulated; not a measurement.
{"formula": "LaHg", "space_group": "Pm-3m", "property": "shifts of the vibrations at Γ with pressure", "method": {"name": "harmonic modes at Γ, from force constants by displacements in r²SCAN, in cells with 2% less and more volume, with the shape and atoms relaxed, in the same magnetic order", "program": "The DFT code, with our own scripts for the modes and their slopes", "known_error": "In our only test on a metal, Sb, the slope was nearly twice the measured one, while in 14 insulators without moments, half of 62 measured slopes, all under 10 cm⁻¹ per GPa, were met within 0.4."}, "notes": ["A Grüneisen parameter is −d ln ν/d ln V, and a slope is that times the frequency over the bulk modulus, both at zero pressure and 0 K.", "In our tests, two codes' Grüneisen parameters differed by up to 0.15 for lines above 170 cm⁻¹, and mostly by up to 0.4 for those from 90 to 150, and none under 90 was compared. For a line near 90 cm⁻¹ that pressure softens fast, they were −5.9 and −4.4.", "In our tests on 20 non-magnetic metals in r²SCAN, 1.5 times the k-points along each axis changed the highest line's Grüneisen parameter by 3% or less in 18, and by 10 and 14% in the other two.", "The k-points can move a metal's low modes far: in our tests a denser mesh raised one by half in one metal, and made a large imaginary one real in another.", "The values leave out spin–orbit coupling."], "caution": "Some of these results are doubtful; see the notes after them.", "structure": {"cell": {"a": 3.896}, "sites": [["La", "1a", 0, 0, 0], ["Hg", "1b", 0.5, 0.5, 0.5]], "relaxed_in": "r²SCAN", "starting_structure": "a measured one from the Crystallography Open Database"}, "values": {"highest_mode_slope_cm-1_per_GPa": 4.0, "highest_mode_gruneisen_parameter": 2.9, "least_gruneisen_parameter_of_modes_from_50_cm-1": 2.9, "modes": [{"frequency_cm-1": 77, "symmetry": "T1u", "allowed_in": "infrared", "gruneisen_parameter": 2.9, "slope_cm-1_per_GPa": 4.0, "kinetic_energy_and_motion": "La 59%, Hg 41%"}], "bulk_modulus_GPa": 56}, "ground_state": {"method": "r²SCAN", "program": "dft", "energy_above_hull_meV_per_atom": 0, "magnetic_order": "ferromagnetic"}, "notes_on_the_results": {"notes": ["If it's really a metal, free electrons largely hide the infrared lines.", "In at least one of the cells the forces are far from proportional to the displacements, so these figures are rough.", "A separate calculation of its harmonic spectrum, by frozen waves, found no imaginary mode at its own wavevectors.", "The remaining notes are on the crystal's structure and ground state.", "DFT often gives a metal weak moments that the real one lacks, so this one's may not be real."]}, "run_times": {"this_property": ["r²SCAN relaxation in a fixed cell, 3 runs (2 atoms, 3,456 k-points, spin-polarised, 1 step): 15 s each on 4 vCPUs (Intel Xeon), summing to 45 s.", "r²SCAN finite-difference Γ-point phonons with their ground state, 3 runs (2 atoms, 3,456 k-points, spin-polarised): 29 to 77 s each on 16 vCPUs, summing to 3.0 min.", "Together these used 51 vCPU-minutes."]}}